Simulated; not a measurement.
{"formula": "YVO4", "space_group": "I4_1/a", "property": "relaxed structure and formation energy", "method": {"name": "r²SCAN", "program": "dft", "known_error": "On oxides and halides in our tests, it missed measured formation enthalpies by 0.07 eV per atom and volumes by 1% on average. Its competing phases and elements may have used any of our builds. Put on one zero, their energies agreed within 0.13 meV per atom in nine of ten, but about one magnetic run in fifty ended in another state."}, "notes": ["A learned potential took the relaxation's first steps, and DFT finished it. No distortion of lower symmetry was looked for, except any that an order of spins or orbitals brings, so the crystal may be unstable against one.", "The hull is built from a list of measured and predicted phases of these elements, in the same method. Most of those were relaxed by a learned potential and then loosely by DFT, which in a few left the potential's cell as it was.", "In our tests the cohesive energies of 22 transition metals missed by 0.4 eV per atom on average, and a compound carries its elements' errors in proportion.", "The formation energy is relative to hcp Y (ferromagnetic in r²SCAN, unlike the real metal; the moments lower that metal by about 40 meV per Y atom), bcc V and O₂ molecules.", "A real form can lie above another if it is made at high pressure or temperature. DFT can also misrank two forms, as r²SCAN puts rutile above anatase, and hcp Co above bcc.", "In our tests on thirteen oxides of pentavalent V, the gap in r²SCAN was from 13% narrower than the measured one to 30% wider, and more often wider."], "structure": {"origin_choice": 2, "cell": {"a": 5.028, "c": 11.203}, "sites": [["Y", "4a", 0, 0.25, 0.125], ["V", "4b", 0, 0.25, 0.625], ["O", "16f", 0.1446, 0.0034, 0.2946]], "relaxed_in": "r²SCAN", "before_relaxation": {"source": "a calculated one from the Materials Project", "space_group": "I4_1/a", "origin_choice": 2, "cell": {"a": 5.095, "c": 11.364}, "sites": [["Y", "4a", 0, 0.25, 0.125], ["V", "4b", 0, 0.25, 0.625], ["O", "16f", 0.1461, 0.0057, 0.2945]]}}, "values": {"formation_energy_eV_per_atom": -3.27, "energy_above_hull_meV_per_atom": 24, "cohesive_energy_eV_per_atom": 6.63, "band_gap_eV": 3.18, "gap_is_direct": true, "least_direct_gap_eV": 3.18, "density_g_per_cm3": 4.78, "volume_Å3_per_atom": 11.8, "magnetic_order": "none", "dimensions_of_bonding": 3, "is_polar": false, "nearest_neighbours_Å": {"V–O": 1.72, "Y–O": 2.35}, "neighbours": {"Y": "8 O (4 at 2.35 and 4 at 2.38 Å) [YO₈ triangular dodecahedron]", "V": "4 O at 1.72 Å [VO₄ tetrahedron, angles 106 to 117°]", "O": "1 V at 1.72 Å and 2 Y at 2.35 and 2.38 Å"}, "shortest_distances_of_other_pairs_Å": {"Y–V": 3.56, "Y–Y": 3.76, "V–V": 3.76}, "lowest_mixture_of_other_formulas": [{"formula": "Y5V2O12", "space_group": "C2/m", "share_of_atoms": 0.633, "formation_energy_eV_per_atom": -3.516, "structure_is_from": "Alexandria"}, {"formula": "V2O5", "space_group": "P4/n", "share_of_atoms": 0.35, "formation_energy_eV_per_atom": -2.478, "structure_is_from": "our own calculations"}, {"formula": "O2", "space_group": "C2/m", "share_of_atoms": 0.017, "formation_energy_eV_per_atom": -0.028, "structure_is_from": "the Materials Project"}], "energy_above_that_mixture_meV_per_atom": -176}, "measured": ["The measured bulk modulus is 138 ± 8 GPa, at room temperature, by high-pressure x-ray diffraction, on a powder (quoted by Errandonea and Garg, arXiv:1805.12418, 2018).", "The measured highest Raman-active phonon that isn't an LO mode is 828 cm⁻¹, in a phase made by pressure, at room temperature, by Raman scattering (Jayaraman et al., Journal of Physics and Chemistry of Solids, 1987).", "Measured on YVO4 (I41/amd): band gap 3.8 eV.", "Measured on YVO4 (zircon, I41/amd): band gap 3.8 eV (single crystal, optical absorption and reflectance).", "Measured on YVO4 (I41/amd): band gap 3.7 eV (phosphor host, Eu activated).", "Measured on YVO4 (I41/amd): band gap 3.78 eV (optical absorption).", "Measured on YVO4 (zircon type, I41/amd): density 4.25 g/cm³ (synthetic).", "Measured on YVO4 (zircon, I41/amd): density 4.23 g/cm³ (single crystal).", "Measured on YVO4 (I41/amd): density 4.22 g/cm³ (298 K).", "Measured on YVO4 (I41/amd): volume 13.28 Å³/atom (diffraction)."], "notes_on_the_results": {"notes": ["Through its 8 O, Y shares edges with 4 Y, and corners with 8 V. Through its 4 O, V shares corners with 8 Y.", "The crystal lies 24 meV per atom above another structure of this formula, a measured one (COD 9009764) in space group I4_1/amd. That structure has a formation energy of −3.294 eV per atom and 13.3 Å³ per atom, and is listed with 12 atoms in its primitive cell. On its own mesh of k-points, that structure's gap is 3.3 eV in r²SCAN.", "The V₂O₅ in the mixture lies 12 meV per atom below a measured form, which is in space group Pmmn (COD 2020756).", "The relaxed crystal is itself among the listed phases, one from the Materials Project, and the Materials Project or the COD lists a sample in its space group.", "No moments survive from a start with parallel spins.", "The band gap is direct, at Γ."]}, "run_times": {"relaxation_and_ground_state": ["r²SCAN single point, 2 runs (12 atoms): 14 s (75 k-points, spin-polarised) and 16 s (256 k-points) on 4 vCPUs.", "r²SCAN relaxation (12 atoms, 75 k-points, 6 steps): 10 s on 4 vCPUs (AMD EPYC).", "r²SCAN single point with band energies, 2 runs (12 atoms, 75 k-points): 7 s (bands at 3 k-points) and 11 s (bands at 80 k-points) on 4 vCPUs (Intel Xeon 6975P-C).", "Together these used 3.9 vCPU-minutes."]}}